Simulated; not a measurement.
{"material": "rutile TiO₂ with 4 Al for Ti and 4 Sb for Ti in 8 formula units, in the lowest arrangement found, stress-free", "wanted": "its energy against competing phases", "series": ["rutile TiO₂ with 4 Al for Ti in 8 formula units, made neutral, in the lowest arrangement found, stress-free: what makes it neutral changes", "rutile TiO₂ with 4 Al for Ti and 4 M for Ti in 8 formula units, in the lowest arrangement found, stress-free: M changes", "rutile TiO₂ with n times 1 Al for Ti and 1 Sb for Ti, in the lowest arrangement found, stress-free: the share changes", "rutile TiO₂ with 4 M for Ti and 4 Sb for Ti in 8 formula units, in the lowest arrangement found, stress-free: M changes"], "method": "Plane-wave PAW DFT in VASP 6.6.1 (a patched build, r10), at 0 K and without spin, in a neutral periodic cell, Al₄Sb₄O₁₆. It has a cutoff of 600 eV, mostly the GW potentials, a correction for Pulay stress, and 16 k-points, moved a quarter of a step off Γ. The learned potential PET-MAD relaxed all 7 distinct arrangements of the added and missing atoms. It then searched for distortions from 188 shaken starts, and PBEsol relaxed its lowest 2 minima and went on from the lowest. The arrangements had two searches, of which the second and longer favoured symmetric ones, and replaced the first only if PBEsol put it 3 meV per formula unit lower. As the cell repeats, its added Al and Sb atoms form an endless network of sites under 4.7 Å apart. Each functional relaxed the atoms and the lattice itself, and went on downhill wherever a vibration at Γ was unstable, alone or with a strain, whose stiffness was taken from the learned potential. So only distortions with this cell's period were tried. Each other phase has its own search and relaxations, in a cell and on a k-mesh of its own. The α-PbO₂-type and brookite cells had no test of their vibrations in DFT. HSE06's energies are for the r²SCAN+rVV10 structures, as PBEsol's on a fine k-mesh plus the hybrid's change from it on a coarse one.", "definitions": "A formula unit is that of the undoped host, TiO₂, with its share of any added or missing atoms. Energies have no zero-point or thermal part, and no surfaces. A cell's framework is the bonds of the cations on Ti's sites, up to 1.3 times each one's mean length. The cell counts as its phase while it keeps most of the ideal framework's bonds, gains few others, and keeps roughly its shape, so it may be tilted, distorted, or rebuilt around a dopant. Coordinations are Hoppe's effective ones.", "known_errors": ["Against measurements, where the first method is judged by marks that were set beforehand.", "The enthalpy from undoped rutile to anatase, brookite and α-PbO₂-type TiO₂, in r²SCAN+rVV10, PBEsol, the LDA and HSE06: 3 changes are off by 169%, 287%, 240% and 305% of their mean size (mark 50%); the sign is right in 0, 0, 0 and 0 of 3 (mark 100%). That misses.", "Every method here puts undoped anatase, brookite and α-PbO₂-type TiO₂ below rutile, though all three are measured to lie above it.", "In four cases, finer k-meshes moved these energies by up to 1.5 meV per formula unit (6% of that difference), and HSE06's by up to 4 meV (1% of that one).", "A doped cell is one arrangement, and not an average over them. So the arrangement, and the cell's shape, can decide the sign of a change, and of a trend with the share.", "The learned potential slightly favours polar forms. Of the first 135 cells that were searched again from another seed, two ended lower, by 1 and 4 meV per formula unit. "], "the anatase phase's energy over the rutile one's, in meV per formula unit": {"r²SCAN+rVV10": 249.3, "PBEsol": 180.7, "LDA": 227.0, "HSE06": 159.1, "methods_agree_on_the_sign": "yes"}, "the α-PbO₂-type phase's energy over the rutile one's, in meV per formula unit": {"r²SCAN+rVV10": 11.6, "PBEsol": 13.1, "LDA": 1.5, "HSE06": 28.5, "methods_agree_on_the_sign": "too close to tell"}, "the brookite phase's energy over the rutile one's, in meV per formula unit": {"r²SCAN+rVV10": 144.7, "PBEsol": 119.4, "LDA": 136.2, "HSE06": 115.5, "methods_agree_on_the_sign": "yes"}, "changes": {"from": "rutile TiO₂, stress-free", "the anatase phase's energy over the rutile one's, in meV per formula unit": {"r²SCAN+rVV10": 253.6, "PBEsol": 243.5, "LDA": 261.6, "HSE06": 250.4, "methods_agree_on_the_sign": "yes"}, "the α-PbO₂-type phase's energy over the rutile one's, in meV per formula unit": {"r²SCAN+rVV10": 38.2, "PBEsol": 35.5, "LDA": 30.0, "HSE06": 34.7, "methods_agree_on_the_sign": "yes"}, "the brookite phase's energy over the rutile one's, in meV per formula unit": {"r²SCAN+rVV10": 160.4, "PBEsol": 160.7, "LDA": 167.6, "HSE06": 156.3, "methods_agree_on_the_sign": "yes"}}, "each_phase_in_r²SCAN+rVV10": {"rutile": {"space_group": "P-42_1m", "a_b_c_A": [4.529, 4.529, 2.977], "volume_per_formula_unit_A3": 30.53, "mean_bond_A_and_coordination": {"Al": [1.916, 6.0], "Sb": [1.976, 6.0]}, "framework's_bonds": {"ideal": 48, "lost": 0, "new": 0}, "largest_shift_from_an_ideal_site_A": 0.08, "HSE06_gap_eV": 3.69}, "anatase": {"space_group": "P2/c", "a_b_c_A": [3.794, 3.794, 9.428], "volume_per_formula_unit_A3": 33.93, "mean_bond_A_and_coordination": {"Al": [1.906, 5.9], "Sb": [1.975, 5.9]}, "framework's_bonds": {"ideal": 48, "lost": 0, "new": 0}, "largest_shift_from_an_ideal_site_A": 0.08, "HSE06_gap_eV": 4.57}, "α-PbO₂-type": {"space_group": "P2/c", "a_b_c_A": [4.453, 5.443, 4.921], "volume_per_formula_unit_A3": 29.82, "mean_bond_A_and_coordination": {"Al": [1.904, 6.0], "Sb": [1.986, 5.9]}, "framework's_bonds": {"ideal": 48, "lost": 0, "new": 0}, "largest_shift_from_an_ideal_site_A": 0.13, "HSE06_gap_eV": 4.2}, "brookite": {"space_group": "Pca2_1", "a_b_c_A": [9.081, 5.426, 5.138], "volume_per_formula_unit_A3": 31.65, "mean_bond_A_and_coordination": {"Sb": [1.979, 5.9], "Al": [1.904, 5.9]}, "framework's_bonds": {"ideal": 48, "lost": 0, "new": 0}, "largest_shift_from_an_ideal_site_A": 0.12, "HSE06_gap_eV": 4.28}}, "run_times": ["a search with the learned potential PET-MAD, 4 runs (24 atoms): 59 to 116 s each on 16 vCPUs (AMD EPYC, Intel Xeon).", "a search with the learned potential PET-MAD, 4 runs (24 atoms): 97 to 154 s each on 32 vCPUs (AMD EPYC, Intel Xeon).", "PBEsol relaxation in VASP, 11 runs (24 atoms): 54 to 308 s each on 16 vCPUs (AMD EPYC).", "PBEsol forces on displaced atoms in VASP, 3 runs (24 atoms): 518 to 1,071 s each on 16 vCPUs (AMD EPYC).", "r²SCAN+rVV10 relaxation in VASP, 4 runs (24 atoms): 331 to 757 s each on 16 vCPUs (AMD EPYC).", "PBEsol permittivity and Born charges by perturbation theory in VASP, 3 runs (24 atoms): 624 to 1,452 s each on 16 vCPUs (AMD EPYC, Intel Xeon).", "r²SCAN+rVV10 forces on displaced atoms in VASP, 4 runs (24 atoms): 409 to 494 s each on 16 vCPUs (AMD EPYC, Intel Xeon).", "r²SCAN+rVV10 relaxation under constant forces in VASP (24 atoms): 680 s on 16 vCPUs (AMD EPYC).", "r²SCAN+rVV10 levels on a fine mesh in VASP (24 atoms): 606 s on 16 vCPUs (AMD EPYC).", "PBEsol relaxation under constant forces in VASP (24 atoms): 124 s on 16 vCPUs (AMD EPYC).", "PBEsol levels on a fine mesh in VASP, 5 runs (24 atoms): 153 to 226 s each on 16 vCPUs (AMD EPYC).", "LDA relaxation in VASP, 4 runs (24 atoms): 45 to 216 s each on 16 vCPUs (AMD EPYC, Intel Xeon).", "LDA forces on displaced atoms in VASP, 3 runs (24 atoms): 99 to 391 s each on 16 vCPUs (AMD EPYC, Intel Xeon).", "LDA permittivity and Born charges by perturbation theory in VASP (24 atoms): 909 s on 16 vCPUs (Intel Xeon).", "LDA relaxation under constant forces in VASP (24 atoms): 109 s on 16 vCPUs (AMD EPYC).", "LDA levels on a fine mesh in VASP (24 atoms): 174 s on 16 vCPUs (AMD EPYC).", "HSE06 single point in VASP, 4 runs (24 atoms): 480 to 518 s each on 32 vCPUs (AMD EPYC).", "dielectric-dependent hybrid single point in VASP (24 atoms): 554 s on 32 vCPUs (AMD EPYC)."]}